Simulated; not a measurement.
{"formula": "BiB3O6", "space_group": "Pca2_1", "property": "point defect", "of": {"defect": "interstitial O"}, "method": {"name": "HSE06 supercell at one k-point, with the atoms held where r²SCAN left them after a search in PBEsol, and corrected for its size", "program": "VASP 6.6.1, with our DFT code for the band gap and the permittivities, and pydefect 0.10.1 for the correction"}, "notes": ["Charges from +2 to −2 were calculated, in a supercell of 160 atoms whose images lie 8.9 Å apart. There, at one mean-value k-point, away from Γ, VASP relaxed 16 defect structures with PBEsol, and then, with r²SCAN, the best at each charge that the defect held. A relaxation stops, often at its first step in the second functional, once it is predicted to gain under 4 meV more in the first or 8 meV in the second, and that gain is counted. One that runs out of steps may have up to 50 meV left. The size correction (after Kumagai and Oba) uses a static permittivity of 16 to 27 by axis.", "Each charge's spin was chosen at a k-point that splits degenerate levels, and in PBEsol unless another came close there, so a higher one may be the true one. Only its likeliest places were calculated, so a lower one may have been missed. Only the nearest neighbours are listed, so longer bonds may be left out.", "The remaining notes are on the crystal's structure and ground state.", "With spin–orbit coupling a gap in r²SCAN is usually too narrow, so it needn't be nearer the real one than the gap without."], "caution": "Some of these results are doubtful; see the notes after them.", "structure": {"cell": {"a": 18.464, "b": 4.461, "c": 4.288}, "sites": [["Bi", "4a", 0.1622, 0.1548, 0], ["B", "4a", 0.0016, 0.8245, 0.0808], ["B", "4a", 0.0723, 0.6717, 0.5529], ["B", "4a", 0.2128, 0.634, 0.5298], ["O", "4a", 0.0181, 0.8722, 0.7263], ["O", "4a", 0.0602, 0.3617, 0.628], ["O", "4a", 0.0679, 0.7365, 0.2231], ["O", "4a", 0.1458, 0.7572, 0.6621], ["O", "4a", 0.2116, 0.3093, 0.5374], ["O", "4a", 0.2244, 0.7466, 0.2114]], "relaxed_in": "r²SCAN", "starting_structure": "a calculated one from the Materials Project"}, "values": {"host_band_gap_eV": 5.37, "stable_charges": [2, 0, -1, -2], "transition_levels": [{"charges": "+2/0", "above_valence_band_eV": 1.5, "below_conduction_band_eV": 3.87}, {"charges": "0/-1", "above_valence_band_eV": 3.53, "below_conduction_band_eV": 1.84}, {"charges": "-1/-2", "above_valence_band_eV": 3.64, "below_conduction_band_eV": 1.73}]}, "ground_state": {"method": "r²SCAN", "program": "our DFT code", "energy_above_hull_meV_per_atom": 0, "magnetic_order": "none"}, "notes_on_the_results": {"notes": ["VASP then ran HSE06 on five of the defect's structures and on the perfect cell, with the atoms held. Those are the states that were stable in r²SCAN or might become so, and the hybrid hasn't tested any other charge. The valence-band top is the perfect cell's highest level, moved by r²SCAN's step from its k-point to the true top, and the gap of 5.4 eV is HSE06's by our DFT code. These values leave out spin–orbit coupling, which narrows the ground state's gap by 1.05 eV.", "As the Fermi level rises through the gap, the defect's charge goes from +2 to 0, then −1, then −2. (+2/0) lies 1.50 eV above the valence-band top and 3.87 eV below the conduction-band bottom. It takes more than one electron at once (negative U), and there the charge +1 lies 0.41 eV higher. (0/−1) lies 3.53 eV above the valence-band top and 1.84 eV below the conduction-band bottom. (−1/−2) lies 3.64 eV above the valence-band top and 1.73 eV below the conduction-band bottom.", "Counting from the valence-band top, the study from r²SCAN's energies, in the same gap, has (+2/0) at 1.52 eV; (0/−1) at 3.32 eV; (−1/−2) at 3.66 eV.", "At a charge of −2, it has 1 Bi at 1.93 Å and 3 O at 2.30 to 2.33 Å. At a charge of −1, with one unpaired electron and 72% of the atoms' spin on one O, it has 3 O at 2.04 to 2.35 Å, 1 Bi at 2.07 Å and 3 B at 2.41 to 2.44 Å. At a charge of 0, it has 1 O at 1.41 Å. At a charge of +2, it has 2 O at 1.43 Å, and one Bi atom has moved 0.8 Å away from it.", "At a charge of +2, HSE06 leaves a force of 1.3 eV/Å, net of any in the perfect cell, on an atom, so that state might gain up to some tenths of an eV by relaxing.", "The charge −1 is stable by only 0.06 eV, which is within this method's error, so it may not be stable at all. In such a compound of Bi, HSE06's gap may be too wide as well as too narrow, and the levels' depths err with it.", "The remaining notes are on the crystal's structure and ground state.", "Without spin–orbit coupling, a wide gap in r²SCAN of an oxide of Bi is typically within about 10% of the measured edge of absorption."], "on_the_method": {"known_error": "This sort of defect wasn't checked systematically, but donors' levels deeper than 0.1 eV were 0.3 eV from measured ones on average, and anion vacancies' 0.5 eV."}}, "run_times": {"this_property": ["Our DFT code, r²SCAN single point (40 atoms, 30 k-points): 19 s on 4 vCPUs (AMD EPYC).", "Our DFT code, HSE06 single point with band energies (40 atoms, 18 k-points, bands at 5 k-points): 3.0 min on 16 vCPUs (AMD EPYC).", "Our DFT code, r²SCAN single point with band energies (40 atoms, 50 k-points, bands at 4 k-points): 15 s on 16 vCPUs (AMD EPYC).", "Our DFT code, r²SCAN DFPT Γ-point phonons, permittivity and Born charges with their ground state (40 atoms, 30 k-points, further k-points of its own for the field's response): 2.3 min on 16 vCPUs (AMD EPYC).", "pydefect, finite-size charge corrections, 19 runs: 2 to 4 s each on 4 vCPUs (AMD EPYC), summing to 62 s.", "Its runs, timed or not, include those on the perfect crystal, and the semilocal search for the defect's structures."]}}